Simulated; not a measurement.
{"formula": "GaAl4Sb5", "space_group": "Imm2", "property": "Bader charges", "method": {"name": "r²SCAN+rVV10, with Bader's analysis of the density", "program": "our DFT code", "known_error": "In our tests on over 100 crystals, our DFT code's and VASP's mean charges of an element differed by 0.01 e in the median, and by about 0.3 e at most, in perchlorates, where our DFT code's match a calculation with all the electrons."}, "notes": ["Sites are numbered by element in the order of the structure's list, and are given only where an element's atoms differ by 0.05 e or more.", "A Bader charge is not an oxidation state: in a salt it's usually smaller, and in an alloy it also counts how the atoms share the space.", "Our own script averages the atoms' charges, and gives any maximum of the density on a bond between two like atoms of a non-metal or metalloid to those atoms.", "The values leave out spin–orbit coupling.", "The remaining notes are on the crystal's structure and ground state.", "The gap in r²SCAN+rVV10 is typically 20 to 30% too narrow, by our tests.", "With spin–orbit coupling a gap in r²SCAN+rVV10 is usually too narrow, so it needn't be nearer the real one than the gap without."], "structure": {"cell": {"a": 4.35, "b": 21.729, "c": 6.142}, "sites": [["Ga", "2a", 0, 0, 0], ["Al", "4d", 0, 0.1996, 0.0005], ["Al", "4d", 0, 0.4004, 0.0001], ["Sb", "2b", 0, 0.5, 0.7476], ["Sb", "4d", 0, 0.0994, 0.7503], ["Sb", "4d", 0, 0.2999, 0.7506]], "relaxed_in": "r²SCAN+rVV10", "starting_structure": "a calculated one from the Materials Project"}, "values": {"mean_charges_e": {"Ga": 0.4, "Al": 1.81, "Sb": -1.53}, "charges_of_unlike_sites_e": {"Sb1": -1.1, "Sb2": -1.46, "Sb3": -1.81}, "mean_basin_volumes_Å3": {"Ga": 20.5, "Al": 10.1, "Sb": 45.9}}, "ground_state": {"method": "r²SCAN+rVV10", "program": "our DFT code", "energy_above_hull_meV_per_atom": 1, "magnetic_order": "none"}, "run_times": {"this_property": ["Our DFT code, r²SCAN+rVV10 single point with Bader charges (10 atoms, 200 k-points): 45 s on 4 vCPUs (AMD EPYC)."]}}